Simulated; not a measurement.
{"material": "amorphous Ta₅₉Ti₃₁Hf₁₀ oxide", "family": "optical oxide films and glasses", "design": {"base": "Ta", "second": "Ti", "second_percent": 31, "third": "Hf", "third_percent": 10, "fourth": null, "fourth_percent": 0}, "nominal_atomic_percent": {"Hf": 3.03, "O": 69.65, "Ta": 17.91, "Ti": 9.41}, "method": "One cell of this glass, which learned potentials quenched from the melt and DFT then relaxed. One cell's values scatter about the glass's. Springs kept the hot anions from pairing. So fast a quench leaves more disorder than a real glass has, and the composition may really crystallise or unmix. VASP then calculated the cells in r²SCAN+rVV10 at one k-point, without spin. A cell counts as relaxed if no force is over 0.15 eV/Å. A learned potential proposes how the ions follow a strain or a field, and directions in which it slides are pinned. That can leave one cell's modulus a fifth too high. The moduli are Voigt's averages, an upper bound. Neighbours are counted within 1.32 times the cation's usual distance to its three nearest anions, and their means are over the cations. The mean bond length averages each kind of bond's median. The formation energy is from the elements' crystals and molecules, whose runs had their own cutoff and k-meshes, with no correction. The electrons' responses are plain r²SCAN's. The spectrum is of independent electrons on a finer mesh, with the empty bands raised by HSE06's shift. Tauc's line is fitted where α is 30,000 to 200,000 per cm, and no gap is given where it ends well below the cells' lowest transitions. The index is at 633 nm, from ε∞ in a finite field, with that spectrum's dispersion.", "check_against_measurements": {"summary": "Against measurements on dense films and bulk glasses of oxides and oxynitrides, this method's mean error, and its root-mean-square error in a change, were: density 1% low and 5% (45 cases); Young's modulus 18% low and 21% (29 cases); index 1% high and 3% (34 cases); dielectric constant κ 3% low and 37% (76 cases); Tauc gap 13% low and 23% (31 cases, and 1 with no value). Over amorphous materials of all sorts, they were 1% high and 2% for 50 bond lengths, and 1% high and 13% for 53 coordination numbers. No formation energy or thermal conductivity was compared.", "properties": {"density": {"bar": "met", "least_change_taken_as_resolved": "12%"}, "Young's modulus": {"bar": "missed, with an error in a change of 21% (23% among films), against a bar of 11% and 64% for predicting no change", "least_change_taken_as_resolved": "26%"}, "refractive index": {"bar": "missed, with an error in a change of 4.1% among films, against a bar of 3.5% and 19% for predicting no change", "least_change_taken_as_resolved": "7%"}, "dielectric constant κ": {"bar": "missed, with an error in a change of 37% (45% among films), against a bar of 15% and 90% for predicting no change", "least_change_taken_as_resolved": "57%"}, "Tauc gap": {"bar": "missed, with an error in a change of 23%, against a bar of 9% and 39% for predicting no change", "least_change_taken_as_resolved": "26%"}, "mean bond length": {"bar": "missed, with an error in a change of 2.7% among films, against a bar of 2% and 22% for predicting no change", "least_change_taken_as_resolved": "4%"}, "mean coordination number": {"bar": "missed, with an error in a change of 13% (15% among films), against a bar of 10% and 69% for predicting no change", "least_change_taken_as_resolved": "17%"}}}, "atoms_in_the_cell": {"Hf": 3, "O": 69, "Ta": 18, "Ti": 9}, "density_g_per_cm3": 6.744, "youngs_modulus_gpa": 81.503, "mean_coordination": 5.533, "mean_bond_length_angstrom": 1.949, "formation_energy_ev_per_atom": -3.125, "bulk_modulus_gpa": 59.563, "shear_modulus_gpa": 32.039, "failures": [], "structure_from_the_learned_potential": {"cubic_cell_side_angstrom": 11.114, "positions_angstrom": {"Hf": [[1.683, 2.2, 0.123], [5.029, 5.45, 10.732], [4.509, 3.253, 7.632]], "O": [[3.605, 4.202, 6.106], [5.128, 10.919, 10.855], [4.602, 6.62, 6.425], [0.325, 3.92, 0.255], [4.947, 10.486, 7.298], [0.933, 6.252, 2.251], [10.277, 10.07, 1.673], [6.818, 1.662, 0.917], [10.593, 4.023, 3.19], [9.531, 5.007, 7.901], [9.384, 5.066, 10.749], [6.794, 6.055, 0.823], [2.868, 8.917, 1.473], [5.464, 3.649, 0.579], [5.821, 1.831, 8.898], [3.238, 8.731, 7.359], [8.243, 8.165, 0.502], [9.66, 2.714, 9.242], [8.436, 8.767, 6.372], [6.661, 7.36, 3.127], [7.352, 6.493, 6.426], [7.594, 10.578, 1.686], [3.58, 10.92, 3.714], [1.808, 6.329, 6.577], [4.589, 7.539, 10.457], [3.078, 9.91, 9.753], [10.124, 10.653, 5.404], [2.022, 0.805, 1.6], [10.679, 7.915, 3.964], [3.344, 5.569, 0.745], [6.271, 8.384, 8.197], [6.516, 4.01, 7.407], [3.572, 2.118, 10.779], [9.782, 10.068, 8.418], [9.888, 2.557, 5.2], [8.418, 9.016, 3.658], [4.376, 4.509, 9.161], [1.075, 0.945, 9.812], [1.037, 9.985, 3.705], [9.325, 0.495, 3.33], [6.851, 5.777, 9.512], [10.713, 0.991, 7.553], [5.898, 8.607, 5.316], [0.917, 3.21, 6.805], [1.591, 2.018, 4.326], [9.906, 2.071, 1.292], [1.567, 10.787, 7.189], [8.539, 6.16, 4.194], [2.998, 7.907, 4.437], [8.708, 7.394, 9.058], [1.313, 3.326, 9.284], [11.029, 8.261, 6.999], [5.51, 9.003, 1.442], [9.445, 5.946, 2.003], [8.168, 1.603, 7.071], [10.581, 5.513, 5.543], [7.356, 2.195, 3.831], [2.25, 3.281, 2.035], [3.798, 5.574, 3.537], [5.34, 1.981, 6.245], [7.155, 0.005, 5.472], [6.165, 4.606, 3.239], [7.456, 10.789, 8.5], [7.987, 3.887, 1.775], [0.465, 5.929, 8.931], [9.028, 0.419, 10.495], [3.149, 1.604, 7.942], [4.584, 2.134, 2.777], [1.507, 4.95, 4.332]], "Ta": [[8.545, 1.265, 4.877], [9.161, 0.938, 8.655], [10.245, 9.824, 3.534], [3.255, 5.871, 5.376], [5.375, 1.635, 10.722], [10.608, 6.1, 3.602], [6.322, 0.674, 7.016], [7.519, 7.758, 4.879], [0.073, 6.428, 7.135], [6.231, 2.903, 2.318], [9.839, 3.924, 1.449], [0.506, 3.347, 5.035], [10.758, 4.281, 9.496], [8.081, 8.937, 8.16], [4.172, 9.16, 0.077], [2.466, 5.133, 2.293], [2.721, 9.334, 3.325], [7.631, 5.351, 7.824]], "Ti": [[1.339, 1.742, 8.18], [7.231, 8.855, 1.872], [9.091, 0.336, 1.181], [2.84, 1.49, 3.006], [4.964, 8.367, 6.896], [8.175, 6.55, 10.781], [7.45, 5.686, 2.63], [3.179, 10.393, 8.034], [10.975, 10.189, 6.959]]}}, "structure_relaxed_by_dft": {"cubic_cell_side_angstrom": 10.946, "positions_angstrom": {"Hf": [[1.557, 2.093, 0.226], [4.927, 5.317, 10.516], [4.431, 3.208, 7.321]], "O": [[3.589, 4.071, 5.714], [5.156, 10.655, 10.818], [4.699, 6.404, 6.074], [0.478, 4.097, 0.413], [4.869, 10.21, 7.173], [0.751, 6.331, 2.07], [9.857, 9.884, 1.459], [6.851, 1.673, 0.83], [10.34, 4.059, 3.104], [9.544, 5.041, 7.848], [9.209, 4.846, 10.567], [6.553, 5.881, 0.902], [2.526, 8.717, 1.248], [5.318, 3.507, 0.535], [5.673, 1.725, 8.712], [3.321, 8.277, 7.475], [7.538, 8.198, 0.68], [9.828, 2.683, 8.998], [8.472, 8.64, 6.391], [6.412, 7.243, 3.243], [7.383, 6.395, 6.451], [7.256, 10.563, 1.938], [3.385, 10.823, 3.891], [1.954, 6.244, 6.299], [4.651, 7.462, 10.478], [2.972, 9.799, 9.608], [9.984, 10.519, 5.185], [1.948, 0.701, 1.683], [10.413, 7.851, 4.041], [3.08, 5.401, 0.38], [6.298, 8.13, 8.165], [6.508, 3.862, 7.255], [3.45, 1.877, 10.638], [9.801, 9.943, 8.324], [9.672, 2.634, 5.18], [8.247, 8.924, 3.58], [4.376, 4.467, 8.854], [0.948, 0.925, 9.633], [1.086, 9.654, 3.327], [9.365, 0.622, 3.156], [6.858, 5.665, 9.459], [10.743, 0.95, 7.265], [5.938, 8.557, 5.335], [0.813, 3.552, 6.854], [1.488, 2.098, 4.397], [9.947, 2.044, 1.066], [1.657, 10.255, 6.756], [8.37, 6.018, 4.105], [3.084, 7.805, 4.306], [8.732, 7.43, 9.36], [1.475, 3.334, 9.345], [10.916, 8.042, 6.937], [4.816, 9.122, 2.052], [9.088, 6.079, 1.784], [8.122, 1.542, 7.012], [10.437, 5.449, 5.393], [7.249, 2.024, 3.764], [2.23, 3.171, 2.017], [3.637, 5.599, 3.055], [5.304, 1.86, 6.059], [7.151, 10.887, 5.428], [5.918, 4.424, 3.306], [7.406, 10.582, 8.427], [7.836, 3.819, 1.868], [0.709, 5.911, 8.841], [8.801, 0.488, 10.319], [3.006, 1.681, 7.673], [4.507, 1.908, 2.663], [1.469, 4.953, 4.082]], "Ta": [[8.533, 1.164, 4.814], [9.201, 0.924, 8.505], [10.179, 9.703, 3.31], [3.281, 5.776, 4.979], [5.282, 1.582, 10.558], [10.371, 6.1, 3.451], [6.246, 0.591, 6.955], [7.537, 7.687, 4.905], [0.264, 6.25, 7.003], [6.121, 2.763, 2.355], [9.629, 3.847, 1.351], [0.42, 3.481, 5.028], [10.759, 4.349, 9.427], [8.075, 8.784, 8.212], [3.992, 9.063, 0.109], [2.208, 5.065, 1.957], [2.976, 9.179, 3.103], [7.606, 5.177, 7.795]], "Ti": [[1.278, 1.906, 8.111], [6.737, 8.906, 2.143], [8.743, 0.423, 1.167], [2.722, 1.457, 3.085], [5.012, 8.036, 6.846], [8.057, 6.562, 0.005], [7.135, 5.601, 2.685], [3.118, 10.007, 7.83], [10.86, 9.959, 6.735]]}}, "run_times": ["melt and quench on the learned potential PET-MAD-S 1.6 (with VASP's single points, to correct its pressure), 6 runs (99 to 102 atoms): 4,042 to 11,151 s each on 4 vCPUs (AMD EPYC, Intel Xeon).", "r²SCAN+rVV10 relaxation in VASP, 6 runs (99 to 102 atoms): 1,015 to 2,663 s each on 16 vCPUs (AMD EPYC, Intel Xeon).", "r²SCAN response to a field in VASP, 4 runs (99 to 102 atoms): 1,515 to 3,978 s each on 16 vCPUs (AMD EPYC, Intel Xeon).", "r²SCAN response to a field in VASP (again, by damped steps, as the Born charges had missed their sum rule), 2 runs (99 to 102 atoms): 2,876 to 5,661 s each on 16 vCPUs (AMD EPYC, Intel Xeon).", "r²SCAN+rVV10 force constants in VASP, 4 runs (99 to 102 atoms): 623 to 1,446 s each on 16 vCPUs (AMD EPYC, Intel Xeon).", "r²SCAN+rVV10 elastic constants in VASP, 6 runs (99 to 102 atoms): 1,005 to 1,626 s each on 16 vCPUs (AMD EPYC, Intel Xeon).", "HSE06 levels in VASP, 4 runs (99 to 102 atoms): 286 to 393 s each on 16 vCPUs (AMD EPYC, Intel Xeon).", "r²SCAN optical spectrum in VASP, 4 runs (99 to 102 atoms): 737 to 927 s each on 16 vCPUs (AMD EPYC, Intel Xeon)."]}